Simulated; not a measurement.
{"formula": "Sc2Se2S", "space_group": "C2/m", "property": "point defect", "of": {"defect": "S on Se's site"}, "method": {"name": "r²SCAN supercell at one k-point, searched from several starting structures in PBEsol, corrected for its size, and set against HSE06's band edges", "program": "VASP 6.6.1, with our DFT code for the band edges and the permittivity, and pydefect 0.10.1 for the correction"}, "notes": ["Charges from +2 to −2 were calculated, in a supercell of 50 atoms whose images lie 10.5 Å apart. There, at one mean-value k-point, away from Γ, VASP relaxed 16 defect structures with PBEsol, and then, with r²SCAN, the best at each charge that the defect held. A relaxation stops, often at its first step in the second functional, once it is predicted to gain under 4 meV more in the first or 8 meV in the second, and that gain is counted. One that runs out of steps may have up to 50 meV left. The size correction (after Kumagai and Oba) uses a static permittivity of 21 to 25 by axis.", "An electron that might trap itself beside it wasn't sought. Only the nearest neighbours are listed, so longer bonds may be left out."], "caution": "Some of these results are doubtful; see the notes after them.", "structure": {"cell": {"a": 6.524, "b": 11.458, "c": 6.487, "beta": 107.19}, "sites": [["Sc", "2a", 0, 0, 0], ["Sc", "2d", 0, 0.5, 0.5], ["Sc", "4g", 0, 0.3376, 0], ["Se", "8j", 0.2422, 0.164, 0.252], ["S", "4i", 0.2746, 0, 0.7685]], "relaxed_in": "r²SCAN", "starting_structure": "a calculated one, made by putting other elements into a structure from the Materials Project or the Crystallography Open Database and relaxing it with the learned potential PET-OMat"}, "values": {"host_band_gap_eV": 1.53, "stable_charges": [0], "transition_levels": [], "formation_energy_with_fermi_level_at_valence_band_top_eV": {"0": 0.06}, "formation_energy_with_fermi_level_in_mid_gap_eV": 0.06, "growth_for_these_energies": {"favours_the_defect": "most", "chemical_potentials_from_elements_at_0_K_eV": {"S": -0.38, "Se": 0.0}, "in_equilibrium_with": ["the phases into which the crystal would decompose, in its place", "solid Sc₂S₃ from the Materials Project", "solid Sc₂Se₃ from the Materials Project"]}}, "ground_state": {"method": "r²SCAN", "program": "our DFT code", "energy_above_hull_meV_per_atom": 8, "magnetic_order": "none"}, "notes_on_the_results": {"notes": ["Aligned by the mean electrostatic potential, HSE06's valence-band top lies 0.23 eV below r²SCAN's, and its conduction-band bottom 0.28 eV above r²SCAN's, whose gap is 1.02 eV with the supercell's settings. Unless it is said below, a deep level stays put while those edges move, so its depth changes by that edge's shift.", "The defect is neutral at every Fermi level, with no level in the gap.", "At a charge of 0, it has 4 Sc at 2.56 to 2.69 Å, where Se had 4 Sc at 2.67 to 2.76 Å.", "These energies put the crystal 8 meV per atom above its competing phases of other formulas, which is within the functional's error, so it is taken as level with them, which narrows the chemical potentials' range or fixes them.", "With the Fermi level at the valence-band top, the formation energy is 1.27 eV at a charge of +2. By these runs that charge is never stable, and in a larger cell the defect may not keep it.", "The remaining notes are on the crystal's structure and ground state.", "At its size, the gap in r²SCAN is typically 20 to 40% too narrow, by our tests, and can be under half the real one."], "on_the_method": {"known_error": "This sort of defect wasn't checked systematically, but donors' levels deeper than 0.1 eV were 0.4 eV from measured ones on average, and anion vacancies' 0.6 eV; formation energies were 0.5 eV off for Schottky and Frenkel pairs, nearly all in halides, and a like calculation of neutral oxygen vacancies was 0.8 eV off."}}, "run_times": {"this_property": ["Our DFT code, r²SCAN single point (10 atoms, 36 k-points): 5 s on 4 vCPUs (AMD EPYC 9R45).", "Our DFT code, HSE06 single point with band energies (10 atoms, 80 k-points, bands at 2 k-points): 2.6 min on 16 vCPUs (Intel Xeon).", "Our DFT code, r²SCAN single point with band energies (10 atoms, 100 k-points, bands at 4 k-points): 13 s on 4 vCPUs (Intel Xeon 6975P-C).", "Our DFT code, r²SCAN DFPT Γ-point phonons, permittivity and Born charges with their ground state (10 atoms, 80 k-points, further k-points of its own for the field's response): 3.5 min on 4 vCPUs (Intel Xeon Gold 6455B).", "pydefect, finite-size charge corrections, 15 runs: 2 to 5 s each on 4 vCPUs (AMD EPYC), summing to 55 s.", "Its runs, timed or not, include those on the perfect crystal, and any on an element, but not those behind its hull of competing phases."]}}